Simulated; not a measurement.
{"formula": "PaSi2", "space_group": "P6/mmm", "property": "electric field gradients and quadrupole couplings", "method": {"name": "r²SCAN", "program": "dft", "known_error": "In our tests on 74 crystals, 83 quadrupole couplings of various elements lay typically 10% from the measured ones, and within 25% four times in five, though small ones can be far off."}, "notes": ["The gradients are for atoms at rest. Vzz is the tensor's principal value of largest size.", "Spin–orbit coupling is left out, which can move the gradients at and beside Pa. In our tests it moved some heavy elements' by next to nothing, and Bi's in Bi₂Se₃ by over half.", "The remaining notes are on the crystal's structure and ground state.", "Few compounds of Pa have been made, so a missing competing phase is likelier than usual.", "DFT can miss strong correlation in the 5f bands of protactinium, so the real states at the Fermi level may be quite different."], "structure": {"cell": {"a": 4.035, "c": 3.925}, "sites": [["Pa", "1a", 0, 0, 0], ["Si", "2d", "1/3", "2/3", 0.5]], "relaxed_in": "r²SCAN", "starting_structure": "a calculated one, made by putting other elements into a structure from the Materials Project or the Crystallography Open Database and relaxing it with the learned potential PET-OMat"}, "values": {"sites": {"Pa": {"Vzz_1e21_V_per_m2": null}, "Si": {"Vzz_1e21_V_per_m2": -2.25, "asymmetry": 0.0, "Vzz_axis": "along c"}}}, "ground_state": {"method": "r²SCAN", "program": "dft", "energy_above_hull_meV_per_atom": 0, "magnetic_order": "none"}, "notes_on_the_results": {"notes": ["In 10²¹ V/m², Vzz comes out as −17.8 (asymmetry 0.00) at Pa. That isn't given as a value, since the f shell may be partly filled, and this calculation can't be relied on for which of its orbitals are filled.", "By Löwdin's projections, Si's p orbital along the axis of Vzz holds 1.02 electrons, and the two across it 0.88 each on average. These counts move charge from anions to cations, so they compare only between sites with like neighbours, and to about 0.03 electron. In our tests an imbalance of under 0.2 electron followed the gradient poorly."]}, "run_times": {"this_property": ["r²SCAN single point with electric field gradients (3 atoms, 22,736 k-points): 22 s on 16 vCPUs (Intel Xeon).", "r²SCAN single point with electric field gradients (3 atoms, 8,400 k-points): 40 s on 4 vCPUs (Intel Xeon).", "r²SCAN single point (3 atoms, 17×17×17 k-mesh): 26 s on 4 vCPUs (Intel Xeon).", "Together these used 10 vCPU-minutes."]}}